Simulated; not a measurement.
{"material": "amorphous Zr₀.₉Zn₀.₁O₁.₉ on GaN", "family": "amorphous insulators on GaN and silicon carbide", "design": {"channel": "GaN", "host": "Zr", "guest": "Zn", "share": 0.1, "nitrogen": 0}, "what": "one periodic stack of amorphous Zr₀.₉Zn₀.₁O₁.₉ and GaN(0001), with two interfaces", "formula": "Ga120Zn4Zr33H18N120O79", "method": "Quenched from the melt with the learned potential PET-MAD, and partly relaxed in r²SCAN with the channel's inner planes held. The barriers use this stack's line-up, HSE06 edges for the channel, and dielectric-dependent PBE0 edges for the vibrating glass. The channel is two mirrored halves, whose backs are capped with hydrogen and face each other across a gap.", "check_against_measurements": {"summary": "Barriers for holes were compared with 18 photoemission values from three groups, mostly of simple oxides on GaN. A change of insulator within one group's values was 0.63 eV off, against 1.03 eV for predicting no change, but among the metal oxides alone it was hardly better than predicting no change. Barriers for electrons failed the same check (1.6 eV off, no better than no change), and oxynitrides, the interface's own dipole and the other properties are unchecked.", "properties": {"barrier for holes": {"bar": "missed, with an error in a change of 0.63 eV, where 0.5 was allowed and predicting no change gives 1.03", "least_change_taken_as_resolved": "0.65 eV"}}, "failed": {"barrier for electrons": "an error in a change of 1.63 eV, against a bar of 0.50 and 1.60 for predicting no change"}}, "known_limit": "Against 12 measured cases on GaN and SiC, ten of this method's conduction edges were within about 0.8 eV, as often high as low. MgO's was about 3 eV too low, and that of an oxide of Al and Ti 1.5 eV too high. So a change in the barrier for electrons between insulators was no better than predicting none.", "caveats": ["By our own rule, a cell is partly crystallised if its cations' strongest Bragg peak is over half a perfect crystal's. Glassy ones have 0.15 to 0.4 of it, and some lie between.", "The hybrid's gaps of these glasses can miss those of real films by about 2 eV either way. Silica's is 9.9 eV against a measured 8.9 (Afanas'ev and Stesmans, 2000), and MgO's barriers on GaN are 2.3 eV for holes and 0.1 for electrons, against a measured 1.2 and 2.8 (Supardan and colleagues, 2019)."], "against_photoemission": "This very pair wasn't compared. In the check's ZrO₂ on GaN, the insulator's conduction edge over the channel's valence edge is 0.32 eV below one group's measured value, and the barrier for holes is 0.75 eV above one group's measured value. This design may miss by another amount.", "quench_ps": 13.8, "partly_crystallised": false, "strongest_bragg_peak_of_the_cations": 0.283, "barriers_ev": {"electrons": 1.131, "holes": 1.253}, "r2scan_gap_at_one_k_point_ev": 2.309, "largest_force_left_ev_angstrom": 0.111, "structure_from_learned_potential": {"lattice_angstrom": [[9.567, 5.524, 0.0], [-9.567, 5.524, 0.0], [0.0, 0.0, 44.56]], "sites_fractional": [["Ga", 0.001, 0.4991, 0.6312], ["Ga", 0.1683, 0.8322, 0.6304], ["Ga", 0.994, 0.9935, 0.628], ["Ga", 0.1612, 0.3263, 0.6303], ["Ga", 0.3322, 0.6634, 0.6315], ["Ga", 0.3272, 0.167, 0.6271], ["Ga", 0.5009, 0.5027, 0.6325], ["Ga", 0.6637, 0.8347, 0.6326], ["Ga", 0.4979, 0.0002, 0.6293], ["Ga", 0.6615, 0.3305, 0.6313], ["Ga", 0.835, 0.6649, 0.6305], ["Ga", 0.8324, 0.1655, 0.6285], ["N", 0.1672, 0.6639, 0.6157], ["N", 0.3326, 0.0009, 0.6151], ["N", 0.1601, 0.1627, 0.6138], ["N", 0.3315, 0.4958, 0.6173], ["N", 0.4967, 0.8318, 0.6165], ["N", 0.4981, 0.3362, 0.616], ["N", 0.6672, 0.6695, 0.6171], ["N", 0.8272, 0.9963, 0.6152], ["N", 0.665, 0.1672, 0.6155], ["N", 0.8315, 0.4945, 0.6164], ["N", 0.0006, 0.8286, 0.6152], ["N", 0.9986, 0.3327, 0.6154], ["Ga", 0.1668, 0.666, 0.572], ["Ga", 0.333, 0.9995, 0.5713], ["Ga", 0.1656, 0.1665, 0.5707], ["Ga", 0.3334, 0.4994, 0.5725], ["Ga", 0.4997, 0.8328, 0.5721], ["Ga", 0.5006, 0.3348, 0.5718], ["Ga", 0.6668, 0.6674, 0.5725], ["Ga", 0.8318, 0.9989, 0.5715], ["Ga", 0.6665, 0.1673, 0.5716], ["Ga", 0.8334, 0.4989, 0.5722], ["Ga", 0.0003, 0.8321, 0.5715], ["Ga", 0.0002, 0.3338, 0.5716], ["N", 0.0, 0.5, 0.557], ["N", 0.1667, 0.8333, 0.557], ["N", 0.0, 0.0, 0.557], ["N", 0.1667, 0.3333, 0.557], ["N", 0.3333, 0.6667, 0.557], ["N", 0.3333, 0.1667, 0.557], ["N", 0.5, 0.5, 0.557], ["N", 0.6667, 0.8333, 0.557], ["N", 0.5, 0.0, 0.557], ["N", 0.6667, 0.3333, 0.557], ["N", 0.8333, 0.6667, 0.557], ["N", 0.8333, 0.1667, 0.557], ["Ga", 0.0, 0.5, 0.5131], ["Ga", 0.1667, 0.8333, 0.5131], ["Ga", 0.0, 0.0, 0.5131], ["Ga", 0.1667, 0.3333, 0.5131], ["Ga", 0.3333, 0.6667, 0.5131], ["Ga", 0.3333, 0.1667, 0.5131], ["Ga", 0.5, 0.5, 0.5131], ["Ga", 0.6667, 0.8333, 0.5131], ["Ga", 0.5, 0.0, 0.5131], ["Ga", 0.6667, 0.3333, 0.5131], ["Ga", 0.8333, 0.6667, 0.5131], ["Ga", 0.8333, 0.1667, 0.5131], ["N", 0.1667, 0.6667, 0.4987], ["N", 0.3333, 1.0, 0.4987], ["N", 0.1667, 0.1667, 0.4987], ["N", 0.3333, 0.5, 0.4987], ["N", 0.5, 0.8333, 0.4987], ["N", 0.5, 0.3333, 0.4987], ["N", 0.6667, 0.6667, 0.4987], ["N", 0.8333, 1.0, 0.4987], ["N", 0.6667, 0.1667, 0.4987], ["N", 0.8333, 0.5, 0.4987], ["N", 0.0, 0.8333, 0.4987], ["N", 1.0, 0.3333, 0.4987], ["Ga", 0.1667, 0.6667, 0.4548], ["Ga", 0.3333, 1.0, 0.4548], ["Ga", 0.1667, 0.1667, 0.4548], ["Ga", 0.3333, 0.5, 0.4548], ["Ga", 0.5, 0.8333, 0.4548], ["Ga", 0.5, 0.3333, 0.4548], ["Ga", 0.6667, 0.6667, 0.4548], ["Ga", 0.8333, 1.0, 0.4548], ["Ga", 0.6667, 0.1667, 0.4548], ["Ga", 0.8333, 0.5, 0.4548], ["Ga", 0.0, 0.8333, 0.4548], ["Ga", 1.0, 0.3333, 0.4548], ["N", 0.0, 0.5, 0.4404], ["N", 0.1667, 0.8333, 0.4404], ["N", 0.0, 0.0, 0.4404], ["N", 0.1667, 0.3333, 0.4404], ["N", 0.3333, 0.6667, 0.4404], ["N", 0.3333, 0.1667, 0.4404], ["N", 0.5, 0.5, 0.4404], ["N", 0.6667, 0.8333, 0.4404], ["N", 0.5, 0.0, 0.4404], ["N", 0.6667, 0.3333, 0.4404], ["N", 0.8333, 0.6667, 0.4404], ["N", 0.8333, 0.1667, 0.4404], ["Ga", 0.0, 0.5, 0.3965], ["Ga", 0.1667, 0.8333, 0.3965], ["Ga", 0.0, 0.0, 0.3965], ["Ga", 0.1667, 0.3333, 0.3965], ["Ga", 0.3333, 0.6667, 0.3965], ["Ga", 0.3333, 0.1667, 0.3965], ["Ga", 0.5, 0.5, 0.3965], ["Ga", 0.6667, 0.8333, 0.3965], ["Ga", 0.5, 0.0, 0.3965], ["Ga", 0.6667, 0.3333, 0.3965], ["Ga", 0.8333, 0.6667, 0.3965], ["Ga", 0.8333, 0.1667, 0.3965], ["N", 0.1667, 0.6667, 0.3822], ["N", 0.3333, 1.0, 0.3822], ["N", 0.1667, 0.1667, 0.3822], ["N", 0.3333, 0.5, 0.3822], ["N", 0.5, 0.8333, 0.3822], ["N", 0.5, 0.3333, 0.3822], ["N", 0.6667, 0.6667, 0.3822], ["N", 0.8333, 1.0, 0.3822], ["N", 0.6667, 0.1667, 0.3822], ["N", 0.8333, 0.5, 0.3822], ["N", 0.0, 0.8333, 0.3822], ["N", 1.0, 0.3333, 0.3822], ["H", 0.3333, 1.0, 0.3593], ["H", 0.1667, 0.1667, 0.3593], ["H", 0.3333, 0.5, 0.3593], ["H", 0.5, 0.8333, 0.3593], ["H", 0.6667, 0.6667, 0.3593], ["H", 0.6667, 0.1667, 0.3593], ["H", 0.8333, 0.5, 0.3593], ["H", 0.0, 0.8333, 0.3593], ["H", 1.0, 0.3333, 0.3593], ["Ga", 0.004, 0.5006, 0.9993], ["Ga", 0.1695, 0.8354, 0.0013], ["Ga", 0.001, 0.9992, 0.9983], ["Ga", 0.1698, 0.3309, 0.9999], ["Ga", 0.3351, 0.6705, 0.9991], ["Ga", 0.3372, 0.1688, 0.0023], ["Ga", 0.5006, 0.5009, 0.0014], ["Ga", 0.6679, 0.8346, 0.9989], ["Ga", 0.5015, 0.0019, 0.0015], ["Ga", 0.6678, 0.3349, 0.0002], ["Ga", 0.8359, 0.6696, 0.9991], ["Ga", 0.8339, 0.1738, 0.9966], ["N", 0.1683, 0.6668, 0.0144], ["N", 0.3342, 0.0012, 0.0155], ["N", 0.1658, 0.1639, 0.0145], ["N", 0.3324, 0.5013, 0.0139], ["N", 0.5032, 0.8343, 0.0145], ["N", 0.5032, 0.3366, 0.0153], ["N", 0.6694, 0.6689, 0.014], ["N", 0.8351, 0.0051, 0.0115], ["N", 0.6697, 0.1693, 0.0142], ["N", 0.8369, 0.5023, 0.0133], ["N", 0.0017, 0.8357, 0.0143], ["N", 0.0025, 0.3338, 0.0133], ["Ga", 0.167, 0.6662, 0.0582], ["Ga", 0.3334, 0.9999, 0.0589], ["Ga", 0.1659, 0.1659, 0.0583], ["Ga", 0.3328, 0.5003, 0.058], ["Ga", 0.5006, 0.833, 0.0581], ["Ga", 0.5009, 0.3339, 0.0588], ["Ga", 0.6676, 0.6674, 0.058], ["Ga", 0.8337, 0.0013, 0.0569], ["Ga", 0.6678, 0.1672, 0.058], ["Ga", 0.8342, 0.5007, 0.0577], ["Ga", 0.0002, 0.834, 0.0581], ["Ga", 0.9999, 0.3331, 0.0575], ["N", 0.0, 0.5, 0.0726], ["N", 0.1667, 0.8333, 0.0726], ["N", 0.0, 0.0, 0.0726], ["N", 0.1667, 0.3333, 0.0726], ["N", 0.3333, 0.6667, 0.0726], ["N", 0.3333, 0.1667, 0.0726], ["N", 0.5, 0.5, 0.0726], ["N", 0.6667, 0.8333, 0.0726], ["N", 0.5, 0.0, 0.0726], ["N", 0.6667, 0.3333, 0.0726], ["N", 0.8333, 0.6667, 0.0726], ["N", 0.8333, 0.1667, 0.0726], ["Ga", 0.0, 0.5, 0.1166], ["Ga", 0.1667, 0.8333, 0.1166], ["Ga", 0.0, 0.0, 0.1166], ["Ga", 0.1667, 0.3333, 0.1166], ["Ga", 0.3333, 0.6667, 0.1166], ["Ga", 0.3333, 0.1667, 0.1166], ["Ga", 0.5, 0.5, 0.1166], ["Ga", 0.6667, 0.8333, 0.1166], ["Ga", 0.5, 0.0, 0.1166], ["Ga", 0.6667, 0.3333, 0.1166], ["Ga", 0.8333, 0.6667, 0.1166], ["Ga", 0.8333, 0.1667, 0.1166], ["N", 0.1667, 0.6667, 0.1309], ["N", 0.3333, 1.0, 0.1309], ["N", 0.1667, 0.1667, 0.1309], ["N", 0.3333, 0.5, 0.1309], ["N", 0.5, 0.8333, 0.1309], ["N", 0.5, 0.3333, 0.1309], ["N", 0.6667, 0.6667, 0.1309], ["N", 0.8333, 1.0, 0.1309], ["N", 0.6667, 0.1667, 0.1309], ["N", 0.8333, 0.5, 0.1309], ["N", 0.0, 0.8333, 0.1309], ["N", 1.0, 0.3333, 0.1309], ["Ga", 0.1667, 0.6667, 0.1749], ["Ga", 0.3333, 1.0, 0.1749], ["Ga", 0.1667, 0.1667, 0.1749], ["Ga", 0.3333, 0.5, 0.1749], ["Ga", 0.5, 0.8333, 0.1749], ["Ga", 0.5, 0.3333, 0.1749], ["Ga", 0.6667, 0.6667, 0.1749], ["Ga", 0.8333, 1.0, 0.1749], ["Ga", 0.6667, 0.1667, 0.1749], ["Ga", 0.8333, 0.5, 0.1749], ["Ga", 0.0, 0.8333, 0.1749], ["Ga", 1.0, 0.3333, 0.1749], ["N", 0.0, 0.5, 0.1892], ["N", 0.1667, 0.8333, 0.1892], ["N", 0.0, 0.0, 0.1892], ["N", 0.1667, 0.3333, 0.1892], ["N", 0.3333, 0.6667, 0.1892], ["N", 0.3333, 0.1667, 0.1892], ["N", 0.5, 0.5, 0.1892], ["N", 0.6667, 0.8333, 0.1892], ["N", 0.5, 0.0, 0.1892], ["N", 0.6667, 0.3333, 0.1892], ["N", 0.8333, 0.6667, 0.1892], ["N", 0.8333, 0.1667, 0.1892], ["Ga", 0.0, 0.5, 0.2331], ["Ga", 0.1667, 0.8333, 0.2331], ["Ga", 0.0, 0.0, 0.2331], ["Ga", 0.1667, 0.3333, 0.2331], ["Ga", 0.3333, 0.6667, 0.2331], ["Ga", 0.3333, 0.1667, 0.2331], ["Ga", 0.5, 0.5, 0.2331], ["Ga", 0.6667, 0.8333, 0.2331], ["Ga", 0.5, 0.0, 0.2331], ["Ga", 0.6667, 0.3333, 0.2331], ["Ga", 0.8333, 0.6667, 0.2331], ["Ga", 0.8333, 0.1667, 0.2331], ["N", 0.1667, 0.6667, 0.2475], ["N", 0.3333, 1.0, 0.2475], ["N", 0.1667, 0.1667, 0.2475], ["N", 0.3333, 0.5, 0.2475], ["N", 0.5, 0.8333, 0.2475], ["N", 0.5, 0.3333, 0.2475], ["N", 0.6667, 0.6667, 0.2475], ["N", 0.8333, 1.0, 0.2475], ["N", 0.6667, 0.1667, 0.2475], ["N", 0.8333, 0.5, 0.2475], ["N", 0.0, 0.8333, 0.2475], ["N", 1.0, 0.3333, 0.2475], ["H", 0.3333, 1.0, 0.2704], ["H", 0.1667, 0.1667, 0.2704], ["H", 0.3333, 0.5, 0.2704], ["H", 0.5, 0.8333, 0.2704], ["H", 0.6667, 0.6667, 0.2704], ["H", 0.6667, 0.1667, 0.2704], ["H", 0.8333, 0.5, 0.2704], ["H", 0.0, 0.8333, 0.2704], ["H", 1.0, 0.3333, 0.2704], ["Zr", 0.6775, 0.4391, 0.8111], ["O", 0.8033, 0.3791, 0.7852], ["O", 0.6684, 0.6675, 0.9104], ["O", 0.5255, 0.5331, 0.6751], ["Zr", 0.7818, 0.8159, 0.756], ["Zr", 0.5767, 0.6656, 0.8217], ["O", 0.9737, 0.9434, 0.7859], ["O", 0.4833, 0.9975, 0.9612], ["Zr", 0.9337, 0.8119, 0.8224], ["O", 0.5214, 0.3111, 0.7263], ["O", 0.7855, 0.9679, 0.896], ["O", 0.9521, 0.3198, 0.8422], ["O", 0.5128, 0.0281, 0.6715], ["O", 0.035, 0.7506, 0.7868], ["Zn", 0.1369, 0.8621, 0.8803], ["O", 0.6363, 0.8202, 0.7878], ["O", 0.8015, 0.2158, 0.7245], ["O", 0.6531, 0.8915, 0.7331], ["O", 0.3431, 0.6554, 0.674], ["Zr", 0.7128, 0.271, 0.922], ["O", 0.0528, 0.1785, 0.9072], ["O", 0.3558, 0.6923, 0.9576], ["O", 0.3639, 0.7018, 0.7903], ["O", 0.966, 0.9057, 0.7309], ["Zr", 0.5977, 0.9593, 0.8729], ["O", 0.3726, 0.1905, 0.8447], ["O", 0.3349, 0.9219, 0.7857], ["Zr", 0.9954, 0.3134, 0.6998], ["O", 0.5312, 0.0638, 0.7283], ["Zr", 0.4455, 0.1009, 0.8144], ["Zr", 0.3498, 0.8816, 0.9314], ["O", 0.8689, 0.5035, 0.9044], ["O", 0.8283, 0.1634, 0.6705], ["O", 0.3383, 0.2708, 0.9031], ["O", 0.0507, 0.1969, 0.7238], ["O", 0.9329, 0.1712, 0.7902], ["Zr", 0.2487, 0.5309, 0.7608], ["O", 0.6071, 0.3613, 0.9005], ["O", 0.0184, 0.5041, 0.9566], ["O", 0.8639, 0.6942, 0.9579], ["O", 0.391, 0.4915, 0.7357], ["O", 0.3904, 0.5253, 0.8977], ["Zr", 0.0063, 0.6656, 0.9344], ["Zr", 0.1855, 0.6774, 0.6974], ["Zn", 0.4331, 0.1491, 0.8836], ["O", 0.8408, 0.2179, 0.955], ["O", 0.4503, 0.9834, 0.8485], ["Zn", 0.9727, 0.5766, 0.7549], ["O", 0.2559, 0.066, 0.7224], ["O", 0.4514, 0.7976, 0.9045], ["O", 0.6361, 0.8466, 0.6748], ["O", 0.1272, 0.2829, 0.6709], ["O", 0.3734, 0.7272, 0.7311], ["O", 0.3707, 0.5291, 0.8398], ["Zr", 0.4389, 0.1428, 0.6958], ["O", 0.5318, 0.2718, 0.7823], ["Zr", 0.1899, 0.1348, 0.9317], ["Zr", 0.0937, 0.1565, 0.8034], ["Zr", 0.1265, 0.9221, 0.7551], ["O", 0.5582, 0.0865, 0.9039], ["Zr", 0.0321, 0.3362, 0.9312], ["O", 0.0966, 0.5526, 0.7834], ["O", 0.765, 0.6738, 0.7927], ["O", 0.1591, 0.3022, 0.9582], ["O", 0.6196, 0.3187, 0.6732], ["O", 0.2276, 0.354, 0.7815], ["O", 0.1978, 0.8227, 0.6706], ["O", 0.8717, 0.2728, 0.8969], ["O", 0.6559, 0.3353, 0.9589], ["Zr", 0.6692, 0.0314, 0.6982], ["Zr", 0.689, 0.5091, 0.6982], ["O", 0.5189, 0.778, 0.8504], ["Zr", 0.1918, 0.7316, 0.8073], ["Zr", 0.9462, 0.1397, 0.8672], ["Zr", 0.5018, 0.8798, 0.7662], ["O", 0.4892, 0.5019, 0.9597], ["O", 0.032, 0.4996, 0.6729], ["Zr", 0.7991, 0.213, 0.8099], ["O", 0.7528, 0.0692, 0.8446], ["O", 0.577, 0.4766, 0.8489], ["Zr", 0.8301, 0.8547, 0.9261], ["O", 0.7994, 0.474, 0.7317], ["O", 0.1103, 0.4877, 0.7265], ["O", 0.0033, 0.9904, 0.9552], ["O", 0.6739, 0.66, 0.7261], ["O", 0.1747, 0.8192, 0.9598], ["O", 0.1695, 0.7288, 0.9042], ["O", 0.122, 0.8428, 0.8386], ["Zr", 0.3547, 0.3572, 0.8617], ["O", 0.1649, 0.6214, 0.8465], ["O", 0.3034, 0.1615, 0.6687], ["Zr", 0.1142, 0.1016, 0.6955], ["Zr", 0.5032, 0.6712, 0.7034], ["O", 0.3417, 0.1882, 0.9612], ["Zr", 0.3268, 0.6343, 0.8721], ["Zr", 0.6752, 0.2701, 0.7479], ["O", 0.2488, 0.127, 0.7821], ["Zr", 0.4912, 0.6511, 0.9336], ["O", 0.1221, 0.7524, 0.7328], ["O", 0.8555, 0.5521, 0.8445], ["O", 0.9769, 0.973, 0.6685], ["Zr", 0.3938, 0.3375, 0.7633], ["O", 0.2639, 0.0054, 0.9096], ["O", 0.8282, 0.6298, 0.6708], ["Zn", 0.4988, 0.3543, 0.9382], ["O", 0.6453, 0.2609, 0.8321], ["O", 0.5131, 0.4809, 0.7938], ["O", 0.9425, 0.7799, 0.9013], ["O", 0.7535, 0.7335, 0.8488], ["Zr", 0.9815, 0.4749, 0.8682], ["O", 0.1555, 0.2569, 0.8461], ["O", 0.1304, 0.4749, 0.8962], ["Zr", 0.7372, 0.5721, 0.8809], ["O", 0.6704, 0.8172, 0.9567], ["O", 0.9776, 0.0068, 0.8409], ["O", 0.6159, 0.0818, 0.7857]]}, "structure_after_r2scan": {"lattice_angstrom": [[9.567, 5.524, 0.0], [-9.567, 5.524, 0.0], [0.0, 0.0, 44.56]], "sites_fractional": [["Ga", 0.0008, 0.4986, 0.631], ["Ga", 0.1679, 0.8313, 0.6303], ["Ga", 0.9939, 0.993, 0.6279], ["Ga", 0.1607, 0.3257, 0.6304], ["Ga", 0.3317, 0.6629, 0.6313], ["Ga", 0.3269, 0.1665, 0.627], ["Ga", 0.5003, 0.502, 0.6324], ["Ga", 0.6632, 0.8341, 0.6324], ["Ga", 0.4976, 0.9997, 0.6291], ["Ga", 0.6609, 0.3299, 0.6312], ["Ga", 0.8342, 0.6641, 0.6305], ["Ga", 0.832, 0.165, 0.6284], ["N", 0.167, 0.6634, 0.6156], ["N", 0.3322, 0.0004, 0.6151], ["N", 0.1598, 0.1622, 0.6138], ["N", 0.3309, 0.4952, 0.6172], ["N", 0.4964, 0.8313, 0.6163], ["N", 0.4977, 0.3357, 0.6159], ["N", 0.6666, 0.6689, 0.6171], ["N", 0.8271, 0.9959, 0.6152], ["N", 0.6647, 0.1667, 0.6154], ["N", 0.8311, 0.494, 0.6164], ["N", 0.0002, 0.8279, 0.6152], ["N", 0.9984, 0.3321, 0.6153], ["Ga", 0.1668, 0.666, 0.5719], ["Ga", 0.333, 0.9995, 0.5713], ["Ga", 0.1655, 0.1665, 0.5708], ["Ga", 0.3333, 0.4993, 0.5725], ["Ga", 0.4996, 0.8328, 0.5721], ["Ga", 0.5005, 0.3348, 0.5718], ["Ga", 0.6668, 0.6674, 0.5725], ["Ga", 0.8318, 0.9989, 0.5715], ["Ga", 0.6665, 0.1673, 0.5716], ["Ga", 0.8334, 0.4989, 0.5723], ["Ga", 0.0002, 0.832, 0.5716], ["Ga", 0.0002, 0.3338, 0.5717], ["N", 0.0, 0.5, 0.557], ["N", 0.1667, 0.8333, 0.557], ["N", 0.0, 0.0, 0.557], ["N", 0.1667, 0.3333, 0.557], ["N", 0.3333, 0.6667, 0.557], ["N", 0.3333, 0.1667, 0.557], ["N", 0.5, 0.5, 0.557], ["N", 0.6667, 0.8333, 0.557], ["N", 0.5, 0.0, 0.557], ["N", 0.6667, 0.3333, 0.557], ["N", 0.8333, 0.6667, 0.557], ["N", 0.8333, 0.1667, 0.557], ["Ga", 0.0, 0.5, 0.5131], ["Ga", 0.1667, 0.8333, 0.5131], ["Ga", 0.0, 0.0, 0.5131], ["Ga", 0.1667, 0.3333, 0.5131], ["Ga", 0.3333, 0.6667, 0.5131], ["Ga", 0.3333, 0.1667, 0.5131], ["Ga", 0.5, 0.5, 0.5131], ["Ga", 0.6667, 0.8333, 0.5131], ["Ga", 0.5, 0.0, 0.5131], ["Ga", 0.6667, 0.3333, 0.5131], ["Ga", 0.8333, 0.6667, 0.5131], ["Ga", 0.8333, 0.1667, 0.5131], ["N", 0.1667, 0.6667, 0.4987], ["N", 0.3333, 1.0, 0.4987], ["N", 0.1667, 0.1667, 0.4987], ["N", 0.3333, 0.5, 0.4987], ["N", 0.5, 0.8333, 0.4987], ["N", 0.5, 0.3333, 0.4987], ["N", 0.6667, 0.6667, 0.4987], ["N", 0.8333, 1.0, 0.4987], ["N", 0.6667, 0.1667, 0.4987], ["N", 0.8333, 0.5, 0.4987], ["N", 0.0, 0.8333, 0.4987], ["N", 1.0, 0.3333, 0.4987], ["Ga", 0.1667, 0.6667, 0.4548], ["Ga", 0.3333, 1.0, 0.4548], ["Ga", 0.1667, 0.1667, 0.4548], ["Ga", 0.3333, 0.5, 0.4548], ["Ga", 0.5, 0.8333, 0.4548], ["Ga", 0.5, 0.3333, 0.4548], ["Ga", 0.6667, 0.6667, 0.4548], ["Ga", 0.8333, 1.0, 0.4548], ["Ga", 0.6667, 0.1667, 0.4548], ["Ga", 0.8333, 0.5, 0.4548], ["Ga", 0.0, 0.8333, 0.4548], ["Ga", 1.0, 0.3333, 0.4548], ["N", 0.0, 0.5, 0.4404], ["N", 0.1667, 0.8333, 0.4404], ["N", 0.0, 0.0, 0.4404], ["N", 0.1667, 0.3333, 0.4404], ["N", 0.3333, 0.6667, 0.4404], ["N", 0.3333, 0.1667, 0.4404], ["N", 0.5, 0.5, 0.4404], ["N", 0.6667, 0.8333, 0.4404], ["N", 0.5, 0.0, 0.4404], ["N", 0.6667, 0.3333, 0.4404], ["N", 0.8333, 0.6667, 0.4404], ["N", 0.8333, 0.1667, 0.4404], ["Ga", 0.0, 0.5, 0.3965], ["Ga", 0.1667, 0.8333, 0.3965], ["Ga", 0.0, 0.0, 0.3965], ["Ga", 0.1667, 0.3333, 0.3965], ["Ga", 0.3333, 0.6667, 0.3965], ["Ga", 0.3333, 0.1667, 0.3965], ["Ga", 0.5, 0.5, 0.3965], ["Ga", 0.6667, 0.8333, 0.3965], ["Ga", 0.5, 0.0, 0.3965], ["Ga", 0.6667, 0.3333, 0.3965], ["Ga", 0.8333, 0.6667, 0.3965], ["Ga", 0.8333, 0.1667, 0.3965], ["N", 0.1667, 0.6667, 0.3822], ["N", 0.3333, 1.0, 0.3822], ["N", 0.1667, 0.1667, 0.3822], ["N", 0.3333, 0.5, 0.3822], ["N", 0.5, 0.8333, 0.3822], ["N", 0.5, 0.3333, 0.3822], ["N", 0.6667, 0.6667, 0.3822], ["N", 0.8333, 1.0, 0.3822], ["N", 0.6667, 0.1667, 0.3822], ["N", 0.8333, 0.5, 0.3822], ["N", 0.0, 0.8333, 0.3822], ["N", 1.0, 0.3333, 0.3822], ["H", 0.3333, 1.0, 0.3593], ["H", 0.1667, 0.1667, 0.3593], ["H", 0.3333, 0.5, 0.3593], ["H", 0.5, 0.8333, 0.3593], ["H", 0.6667, 0.6667, 0.3593], ["H", 0.6667, 0.1667, 0.3593], ["H", 0.8333, 0.5, 0.3593], ["H", 0.0, 0.8333, 0.3593], ["H", 1.0, 0.3333, 0.3593], ["Ga", 0.0048, 0.5017, 0.9989], ["Ga", 0.1701, 0.8361, 0.001], ["Ga", 0.0017, 0.0, 0.9981], ["Ga", 0.1701, 0.3318, 0.9997], ["Ga", 0.3359, 0.6714, 0.999], ["Ga", 0.3378, 0.1698, 0.002], ["Ga", 0.5011, 0.5019, 0.0011], ["Ga", 0.6687, 0.8355, 0.9986], ["Ga", 0.5022, 0.0027, 0.001], ["Ga", 0.6684, 0.3359, 0.0001], ["Ga", 0.8368, 0.6704, 0.9988], ["Ga", 0.8344, 0.1748, 0.9965], ["N", 0.1691, 0.6678, 0.0143], ["N", 0.335, 0.0021, 0.0153], ["N", 0.1664, 0.1648, 0.0144], ["N", 0.3332, 0.5021, 0.0139], ["N", 0.5041, 0.8354, 0.0143], ["N", 0.5038, 0.3376, 0.0152], ["N", 0.6702, 0.6697, 0.0138], ["N", 0.8359, 0.0059, 0.0115], ["N", 0.6701, 0.17, 0.0141], ["N", 0.8378, 0.5032, 0.0133], ["N", 0.0026, 0.8366, 0.0142], ["N", 0.0031, 0.3348, 0.0132], ["Ga", 0.167, 0.6663, 0.0581], ["Ga", 0.3334, 0.0, 0.0587], ["Ga", 0.1659, 0.166, 0.0581], ["Ga", 0.3328, 0.5004, 0.0579], ["Ga", 0.5006, 0.8332, 0.058], ["Ga", 0.5009, 0.3341, 0.0587], ["Ga", 0.6676, 0.6674, 0.0579], ["Ga", 0.8338, 0.0014, 0.0569], ["Ga", 0.6677, 0.1672, 0.0579], ["Ga", 0.8343, 0.5008, 0.0576], ["Ga", 0.0003, 0.834, 0.058], ["Ga", 0.0, 0.3333, 0.0575], ["N", 0.0, 0.5, 0.0726], ["N", 0.1667, 0.8333, 0.0726], ["N", 0.0, 0.0, 0.0726], ["N", 0.1667, 0.3333, 0.0726], ["N", 0.3333, 0.6667, 0.0726], ["N", 0.3333, 0.1667, 0.0726], ["N", 0.5, 0.5, 0.0726], ["N", 0.6667, 0.8333, 0.0726], ["N", 0.5, 0.0, 0.0726], ["N", 0.6667, 0.3333, 0.0726], ["N", 0.8333, 0.6667, 0.0726], ["N", 0.8333, 0.1667, 0.0726], ["Ga", 0.0, 0.5, 0.1166], ["Ga", 0.1667, 0.8333, 0.1166], ["Ga", 0.0, 0.0, 0.1166], ["Ga", 0.1667, 0.3333, 0.1166], ["Ga", 0.3333, 0.6667, 0.1166], ["Ga", 0.3333, 0.1667, 0.1166], ["Ga", 0.5, 0.5, 0.1166], ["Ga", 0.6667, 0.8333, 0.1166], ["Ga", 0.5, 0.0, 0.1166], ["Ga", 0.6667, 0.3333, 0.1166], ["Ga", 0.8333, 0.6667, 0.1166], ["Ga", 0.8333, 0.1667, 0.1166], ["N", 0.1667, 0.6667, 0.1309], ["N", 0.3333, 1.0, 0.1309], ["N", 0.1667, 0.1667, 0.1309], ["N", 0.3333, 0.5, 0.1309], ["N", 0.5, 0.8333, 0.1309], ["N", 0.5, 0.3333, 0.1309], ["N", 0.6667, 0.6667, 0.1309], ["N", 0.8333, 1.0, 0.1309], ["N", 0.6667, 0.1667, 0.1309], ["N", 0.8333, 0.5, 0.1309], ["N", 0.0, 0.8333, 0.1309], ["N", 1.0, 0.3333, 0.1309], ["Ga", 0.1667, 0.6667, 0.1749], ["Ga", 0.3333, 1.0, 0.1749], ["Ga", 0.1667, 0.1667, 0.1749], ["Ga", 0.3333, 0.5, 0.1749], ["Ga", 0.5, 0.8333, 0.1749], ["Ga", 0.5, 0.3333, 0.1749], ["Ga", 0.6667, 0.6667, 0.1749], ["Ga", 0.8333, 1.0, 0.1749], ["Ga", 0.6667, 0.1667, 0.1749], ["Ga", 0.8333, 0.5, 0.1749], ["Ga", 0.0, 0.8333, 0.1749], ["Ga", 1.0, 0.3333, 0.1749], ["N", 0.0, 0.5, 0.1892], ["N", 0.1667, 0.8333, 0.1892], ["N", 0.0, 0.0, 0.1892], ["N", 0.1667, 0.3333, 0.1892], ["N", 0.3333, 0.6667, 0.1892], ["N", 0.3333, 0.1667, 0.1892], ["N", 0.5, 0.5, 0.1892], ["N", 0.6667, 0.8333, 0.1892], ["N", 0.5, 0.0, 0.1892], ["N", 0.6667, 0.3333, 0.1892], ["N", 0.8333, 0.6667, 0.1892], ["N", 0.8333, 0.1667, 0.1892], ["Ga", 0.0, 0.5, 0.2331], ["Ga", 0.1667, 0.8333, 0.2331], ["Ga", 0.0, 0.0, 0.2331], ["Ga", 0.1667, 0.3333, 0.2331], ["Ga", 0.3333, 0.6667, 0.2331], ["Ga", 0.3333, 0.1667, 0.2331], ["Ga", 0.5, 0.5, 0.2331], ["Ga", 0.6667, 0.8333, 0.2331], ["Ga", 0.5, 0.0, 0.2331], ["Ga", 0.6667, 0.3333, 0.2331], ["Ga", 0.8333, 0.6667, 0.2331], ["Ga", 0.8333, 0.1667, 0.2331], ["N", 0.1667, 0.6667, 0.2475], ["N", 0.3333, 1.0, 0.2475], ["N", 0.1667, 0.1667, 0.2475], ["N", 0.3333, 0.5, 0.2475], ["N", 0.5, 0.8333, 0.2475], ["N", 0.5, 0.3333, 0.2475], ["N", 0.6667, 0.6667, 0.2475], ["N", 0.8333, 1.0, 0.2475], ["N", 0.6667, 0.1667, 0.2475], ["N", 0.8333, 0.5, 0.2475], ["N", 0.0, 0.8333, 0.2475], ["N", 1.0, 0.3333, 0.2475], ["H", 0.3333, 1.0, 0.2704], ["H", 0.1667, 0.1667, 0.2704], ["H", 0.3333, 0.5, 0.2704], ["H", 0.5, 0.8333, 0.2704], ["H", 0.6667, 0.6667, 0.2704], ["H", 0.6667, 0.1667, 0.2704], ["H", 0.8333, 0.5, 0.2704], ["H", 0.0, 0.8333, 0.2704], ["H", 1.0, 0.3333, 0.2704], ["Zr", 0.6737, 0.4391, 0.811], ["O", 0.8012, 0.3803, 0.7852], ["O", 0.6693, 0.6694, 0.9103], ["O", 0.5231, 0.5316, 0.6748], ["Zr", 0.78, 0.8148, 0.7557], ["Zr", 0.5743, 0.6653, 0.8215], ["O", 0.9715, 0.9424, 0.7856], ["O", 0.4863, 0.0, 0.9606], ["Zr", 0.9318, 0.8107, 0.8224], ["O", 0.5206, 0.3097, 0.7261], ["O", 0.7852, 0.9679, 0.8956], ["O", 0.9505, 0.3217, 0.8422], ["O", 0.5123, 0.0278, 0.6711], ["O", 0.033, 0.7495, 0.7867], ["Zn", 0.1386, 0.8659, 0.88], ["O", 0.6327, 0.8172, 0.7874], ["O", 0.798, 0.216, 0.724], ["O", 0.6535, 0.8921, 0.733], ["O", 0.342, 0.6549, 0.6737], ["Zr", 0.7127, 0.2695, 0.9224], ["O", 0.0514, 0.1783, 0.9071], ["O", 0.3563, 0.6927, 0.9576], ["O", 0.3626, 0.7024, 0.7901], ["O", 0.9645, 0.9021, 0.7307], ["Zr", 0.5976, 0.9588, 0.8727], ["O", 0.3718, 0.1914, 0.8449], ["O", 0.333, 0.9225, 0.7851], ["Zr", 0.9935, 0.3125, 0.6998], ["O", 0.5296, 0.0615, 0.7281], ["Zr", 0.4424, 0.1001, 0.8144], ["Zr", 0.3504, 0.8845, 0.9312], ["O", 0.8683, 0.5058, 0.9044], ["O", 0.8269, 0.162, 0.6703], ["O", 0.3353, 0.2731, 0.9029], ["O", 0.0446, 0.1924, 0.7234], ["O", 0.929, 0.1711, 0.7902], ["Zr", 0.2489, 0.5308, 0.7608], ["O", 0.6057, 0.3599, 0.9005], ["O", 0.019, 0.5056, 0.9563], ["O", 0.8645, 0.694, 0.9578], ["O", 0.389, 0.4894, 0.7353], ["O", 0.3912, 0.5279, 0.8977], ["Zr", 0.0069, 0.6671, 0.9341], ["Zr", 0.1846, 0.6758, 0.6974], ["Zn", 0.4381, 0.1565, 0.8838], ["O", 0.8412, 0.2183, 0.9549], ["O", 0.4506, 0.9819, 0.8475], ["Zn", 0.9696, 0.5766, 0.7552], ["O", 0.2547, 0.0659, 0.7223], ["O", 0.4496, 0.7983, 0.9043], ["O", 0.6342, 0.8455, 0.6745], ["O", 0.1266, 0.2819, 0.6708], ["O", 0.3735, 0.7269, 0.7308], ["O", 0.3673, 0.5288, 0.8396], ["Zr", 0.4378, 0.1414, 0.6958], ["O", 0.529, 0.2711, 0.7822], ["Zr", 0.1903, 0.1368, 0.9316], ["Zr", 0.0899, 0.155, 0.8028], ["Zr", 0.1254, 0.921, 0.7551], ["O", 0.559, 0.0874, 0.9033], ["Zr", 0.0321, 0.3369, 0.9311], ["O", 0.0969, 0.5538, 0.7829], ["O", 0.763, 0.6726, 0.7926], ["O", 0.1595, 0.3038, 0.958], ["O", 0.6179, 0.3179, 0.6729], ["O", 0.2241, 0.3513, 0.7806], ["O", 0.1959, 0.8198, 0.6704], ["O", 0.8719, 0.2756, 0.897], ["O", 0.6559, 0.3356, 0.9589], ["Zr", 0.668, 0.0301, 0.698], ["Zr", 0.6867, 0.5077, 0.6983], ["O", 0.5177, 0.7779, 0.8502], ["Zr", 0.1913, 0.7318, 0.8071], ["Zr", 0.9456, 0.1399, 0.8669], ["Zr", 0.501, 0.8802, 0.7659], ["O", 0.4899, 0.5031, 0.9595], ["O", 0.032, 0.4986, 0.6725], ["Zr", 0.7974, 0.215, 0.8101], ["O", 0.7526, 0.0702, 0.8445], ["O", 0.5747, 0.4769, 0.849], ["Zr", 0.8314, 0.857, 0.9259], ["O", 0.7979, 0.4723, 0.7315], ["O", 0.1122, 0.4862, 0.7261], ["O", 0.0031, 0.9919, 0.9551], ["O", 0.6718, 0.6598, 0.7257], ["O", 0.1756, 0.8216, 0.9595], ["O", 0.17, 0.7312, 0.9039], ["O", 0.1213, 0.8444, 0.8383], ["Zr", 0.3528, 0.3575, 0.8615], ["O", 0.1636, 0.6216, 0.8463], ["O", 0.3025, 0.1589, 0.6685], ["Zr", 0.1132, 0.1007, 0.6952], ["Zr", 0.5005, 0.6689, 0.7032], ["O", 0.342, 0.1881, 0.961], ["Zr", 0.3251, 0.6344, 0.8722], ["Zr", 0.6728, 0.2678, 0.7482], ["O", 0.246, 0.1259, 0.782], ["Zr", 0.4917, 0.6526, 0.9335], ["O", 0.122, 0.752, 0.7327], ["O", 0.8538, 0.552, 0.8445], ["O", 0.9771, 0.9718, 0.6682], ["Zr", 0.3916, 0.3356, 0.7631], ["O", 0.2664, 0.0088, 0.9092], ["O", 0.8248, 0.6282, 0.6707], ["Zn", 0.4995, 0.3547, 0.9382], ["O", 0.6421, 0.2605, 0.8318], ["O", 0.51, 0.4801, 0.7936], ["O", 0.9436, 0.7822, 0.9012], ["O", 0.7518, 0.7325, 0.8487], ["Zr", 0.9805, 0.4766, 0.8682], ["O", 0.1536, 0.2558, 0.8455], ["O", 0.13, 0.4757, 0.896], ["Zr", 0.7361, 0.5729, 0.8808], ["O", 0.6715, 0.8192, 0.9565], ["O", 0.9742, 0.0059, 0.8404], ["O", 0.616, 0.0839, 0.7851]]}, "definitions": "The barrier for holes is the channel's valence edge less the insulator's, and that for electrons is the insulator's conduction edge less the channel's. By our own rule, the glass's valence edge passes over one filled level for every 20 anions, which in oxides usually puts it 0.2 to 0.7 eV under the highest, and with nitrogen can put it further. Its conduction edge passes over up to as many empty levels that are spread over fewer than ten atoms.", "run_times": ["r²SCAN and HSE06 on the channel's crystal (4 atoms): 11 s on 16 vCPUs (Intel Xeon).", "melt, quench and vibrations of the glass with PET-MAD, 6 runs (104 atoms): 1,054 to 2,416 s each on 4 vCPUs (AMD EPYC, Intel Xeon).", "r²SCAN relaxation of the glass in the DFT code, 6 runs (104 atoms): 164 to 324 s each on 16 vCPUs (AMD EPYC, Intel Xeon).", "levels of the glass in the DFT code, once with HSE06 and twice with dielectric-dependent PBE0, 6 runs (104 atoms): 260 to 695 s each on 16 vCPUs (AMD EPYC, Intel Xeon).", "melt and quench of the insulator on the channel with PET-MAD, 10 runs (284 atoms): 1,395 to 2,410 s each on 16 vCPUs (AMD EPYC).", "r²SCAN relaxation of the stack in the DFT code, 10 runs (374 atoms): 320 to 895 s each on 16 vCPUs (AMD EPYC, Intel Xeon)."]}